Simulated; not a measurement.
{"formula": "C15H8Cl4N2O", "space_group": "P-1", "property": "effective masses", "method": {"name": "r²SCAN+rVV10 without spin–orbit coupling or phonons, as the bare bands' conductivity masses, averaged over each edge's carriers at 300 K", "program": "The DFT code and BoltzTraP2 26.3.1"}, "notes": ["A carrier's mass is the harmonic mean over directions.", "The distance to the next band is the least at one k-point, among the states within 0.1 eV of the edge.", "A density-of-states mass gives the effective density of states at 300 K, and can lie under the conductivity mass where a band isn't parabolic.", "Values are capped at 50 mₑ. A heavier mass is only rough, and the interpolation's noise can make it far too light.", "Coordinates of k are in the reciprocal axes of the conventional cell.", "The remaining notes are on the crystal's structure and ground state.", "In a crystal of molecules, the gap in r²SCAN+rVV10 was typically 35 to 45% narrower than by G₀W₀ in our tests."], "caution": "Some of these results are doubtful; see the notes after them.", "structure": {"cell": {"a": 7.342, "b": 8.104, "c": 11.832, "alpha": 83.64, "beta": 86.11, "gamma": 84.71}, "sites": [["C", "2i", 0.0634, 0.0994, 0.124], ["C", "2i", 0.0877, 0.6971, 0.0066], ["C", "2i", 0.0992, 0.8107, 0.9096], ["C", "2i", 0.0771, 0.329, 0.9324], ["C", "2i", 0.1906, 0.4161, 0.5973], ["C", "2i", 0.1963, 0.3629, 0.4902], ["C", "2i", 0.231, 0.1215, 0.0653], ["C", "2i", 0.2346, 0.238, 0.9699], ["C", "2i", 0.2482, 0.5722, 0.6114], ["C", "2i", 0.2787, 0.8344, 0.8445], ["C", "2i", 0.259, 0.4657, 0.3944], ["C", "2i", 0.2919, 0.7708, 0.7294], ["C", "2i", 0.3186, 0.6702, 0.5152], ["C", "2i", 0.3221, 0.6179, 0.4066], ["C", "2i", 0.3802, 0.8751, 0.6355], ["H", "2i", 0.0847, 0.4216, 0.8592], ["H", "2i", 0.1412, 0.3379, 0.6712], ["H", "2i", 0.2118, 0.6255, 0.0343], ["H", "2i", 0.3055, 0.9657, 0.8322], ["H", "2i", 0.3542, 0.0497, 0.0938], ["H", "2i", 0.389, 0.7679, 0.8938], ["H", "2i", 0.3739, 0.6956, 0.3332], ["H", "2i", 0.4433, 0.8889, 0.4621], ["O", "2i", 0.4478, 0.0057, 0.6494], ["N", "2i", 0.2337, 0.6279, 0.7172], ["N", "2i", 0.3828, 0.8182, 0.5315], ["Cl", "2i", 0.0587, 0.9554, 0.2441], ["Cl", "2i", 0.1245, 0.171, 0.4737], ["Cl", "2i", 0.2577, 0.4029, 0.2599], ["Cl", "2i", 0.4434, 0.272, 0.8957]], "relaxed_in": "r²SCAN+rVV10", "starting_structure": "a measured one from the Crystallography Open Database"}, "values": {"electron_mass_mₑ": 15, "electron_masses_by_direction_mₑ": {"at 6° from a": 6.9, "at 13° from b": 22, "at 7° from the normal to the ab plane": "over 50"}, "electron_density_of_states_mass_mₑ": 11, "effective_density_of_conduction_states_at_300_K_per_cm3": 9.1e+20, "conduction_bottom_at": "near k = (−0.43, 0.24, 0.22)", "distance_to_the_next_conduction_band_eV": 0.01, "hole_mass_mₑ": 4.6, "hole_masses_by_direction_mₑ": {"at 9° from the normal to the ac plane": 1.8, "at 6° from a": 9.2, "normal to the ab plane": "over 50"}, "hole_density_of_states_mass_mₑ": 6.7, "effective_density_of_valence_states_at_300_K_per_cm3": 4.4e+20, "valence_top_at": "zone-boundary point k = (0, 0.5, 0)", "distance_to_the_next_valence_band_eV": 0.09}, "ground_state": {"method": "r²SCAN+rVV10", "program": "dft", "energy_above_hull_meV_per_atom": 260, "magnetic_order": "none"}, "notes_on_the_results": {"notes": ["Electrons, whose edge lies at a point near k = (−0.43, 0.24, 0.22): 6.87 mₑ at 6° from a, 22.1 at 13° from b and 150 at 7° from the normal to the ab plane, with a harmonic mean of 15.2. Their density-of-states mass, with all bands and valleys, is 11.0 mₑ. At the edge's own wavevector, the next band lies 0.31 eV higher. Among the states within 0.1 eV of the edge, that vertical distance falls to about 0.01 eV.", "Holes, whose edge lies at the zone-boundary point k = (0, 0.5, 0): 1.83 mₑ at 9° from the normal to the ac plane, 9.19 at 6° from a and 860 normal to the ab plane, with a harmonic mean of 4.57. Their density-of-states mass, with all bands and valleys, is 6.70 mₑ. At the edge's own wavevector, the next band lies 0.23 eV lower. Among the states within 0.1 eV of the edge, that vertical distance falls to about 0.09 eV.", "HSE06 puts the valence top at zone-boundary point k = (0, 0.5, 0.5), so the holes' masses may differ from these.", "The remaining notes are on the crystal's structure and ground state.", "Its volume ends 7% smaller than in the measured structure from which it began. The calculation leaves out thermal and zero-point expansion."], "on_the_method": {"known_error": "We have no test on crystals of molecules or on bands as narrow as its electrons' and holes', whose masses depend strongly on the functional, and whose real carriers often hop as small polarons."}}, "run_times": {"this_property": ["r²SCAN+rVV10 single point with band energies, 5 runs (60 atoms, 18 k-points): from 27 s (bands at 2 k-points) to 1.9 min (bands at 320 k-points) on 16 vCPUs, summing to 4.4 min.", "BoltzTraP2, band interpolation and Boltzmann transport (60 atoms, 7 bands, 303 irreducible k-points): 3 s on 4 vCPUs (AMD EPYC).", "Together these used 71 vCPU-minutes."]}}